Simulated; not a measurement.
{"formula": "VRhSb", "space_group": "F-43m", "property": "magnetic moments under pressure", "method": {"name": "r²SCAN, from cells of slightly less and more volume with the shape and atoms relaxed, at 0 K", "program": "dft", "known_error": "In our tests of r²SCAN on three strongly magnetic metals, the net moment's fall with pressure was within 12% of the measured one in two of them, but three times too small in YFe₂, and in 29 crystals whose d ln m/d ln V was 1 or more, another meta-GGA found no magnetic order in half, and typically differed by a factor of two in the rest."}, "notes": ["r²SCAN can give V, Cr or Mn moments that are too large, or that the real metal lacks, and may then make it far too soft. In one test, on ten metals in which a third or more of the atoms were of those elements and had at least 1 μB, three bulk moduli were 24 to 43% below the measured ones, and the rest within 18%.", "The values leave out spin–orbit coupling.", "The remaining notes are on the crystal's structure and ground state.", "r²SCAN can give a metal moments that are too large, or that the real one lacks, and can choose the wrong order.", "r²SCAN's large moments on V made several metals' volumes over 5% too large in our tests."], "caution": "The crystal's structure or ground state is in some doubt; see the notes after the results.", "structure": {"cell": {"a": 6.067}, "sites": [["V", "4a", 0, 0, 0], ["Rh", "4c", 0.25, 0.25, 0.25], ["Sb", "4b", 0.5, 0.5, 0.5]], "relaxed_in": "r²SCAN", "starting_structure": "a calculated one from the Open Quantum Materials Database"}, "values": {"log_moment_slope_with_log_volume": 1.56, "hydrostatic_bulk_modulus_GPa": 144}, "ground_state": {"method": "r²SCAN", "program": "dft", "energy_above_hull_meV_per_atom": 3, "magnetic_order": "antiferromagnetic"}, "notes_on_the_results": {"notes": ["With 2% less and more volume (steps of 0.02 in ln V), and the shape and atoms relaxed, in the same magnetic order, the pressure changes by +3.02 and −2.73 GPa, which is a bulk modulus of 144 GPa.", "The integral of the spin density's size, which is 0.73 μB per atom, changes by −3.09% when squeezed and by +3.13% when stretched, so d ln m/d ln V is 1.56.", "The remaining notes are on the crystal's structure and ground state.", "In its magnetic order, a distortion strains the crystal by up to 0.9%, which is averaged out in the structure that is given."]}, "run_times": {"this_property": ["r²SCAN relaxation in a fixed cell, 7 runs (6 atoms, 768 k-points, spin-polarised, 1 step): 10 to 18 s each on 16 vCPUs, summing to 1.7 min."]}}